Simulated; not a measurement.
{"formula": "CeCmZr2O7", "space_group": "Imma", "property": "orbital make-up of the electronic states", "method": {"name": "r²SCAN+U (U = 1 eV on Ce), with Löwdin's projections of the states", "program": "dft", "known_error": "We haven't tested it with a U on an f shell, and without a U another choice of orbitals often changes a share by 10 to 60% of itself, and typically moves a centre by 0.1 eV, or by 0.3 for an early metal's d and 0.7 for a metal's p."}, "notes": ["The DFT code projects the states on free atoms' orbitals, made orthogonal by Löwdin's method, and our own script averages over energy, so counts and shares are approximate.", "A shell's centre is the mean energy of the middle 80% of its filled states, over all its element's atoms, and its marks are the means around their 10% and 90% points. Its count includes its share of the bonds, so a formally empty shell has one too.", "What a shell has below the lowest energy that is counted, as in the 2s bands of N, O and F, is left out, so its count can be short.", "Energies are from the valence-band top, and states are counted down to −12 eV. A shell may have gaps between its marks, so its centre is a mean and needn't be a level. Weight in a distant band can pull a mark far out, and the centre too.", "The U lowers the filled states of the shell that it acts on and raises the empty ones, so these figures depend on its size.", "In reality the 5f states of Cm are much changed by spin–orbit coupling and by correlation, which are left out, so their figures are only a rough guide.", "The shares of the highest filled and the lowest empty state are means over any states that are degenerate with them. Those within 0.3 eV can differ, since a flatter band nearby can outweigh that state.", "The rest of the states lies in shells that aren't named, such as most elements' outer s, or in no orbital, as between the atoms. Most metals' empty p shells aren't projected on, so their neighbours' counts and shares take in part of that weight.", "The d shells of Ce and Cm are wide enough to take in part of the neighbours' states, so their weight in the filled states can be too high.", "These states are calculated without spin–orbit coupling, which would split Ce 4f.", "The remaining notes are on the crystal's structure and ground state.", "Nearly all the compounds of Cm from which the hull is built are copies of like elements' compounds, so a missing competing phase is likelier than usual.", "In our tests on UO₂, CeO₂ and CeF₃, the gap in r²SCAN+U was about 1 to 3 eV too narrow (against the measured gaps in Chen and Kaltsoyannis, J. Phys. Chem. C 126, 11426, 2022; Lukens et al., Chemical Science, 2023; and Itoh et al., Journal of Luminescence, 2009).", "r²SCAN+U can choose the wrong magnetic order, or give one to a crystal that really has none."], "caution": "The crystal's structure or ground state is in some doubt; see the notes after the results.", "values": {"filled_shells": {"Ce 5d": {"electrons_per_atom": 1.1, "centre_eV": -5.02, "lower_mark_eV": -6.1, "upper_mark_eV": -3.4}, "Ce 4f": {"electrons_per_atom": 1.2, "centre_eV": -0.38, "lower_mark_eV": -3.8, "upper_mark_eV": 0.0}, "Cm 6d": {"electrons_per_atom": 1.1, "centre_eV": -5.03, "lower_mark_eV": -6.0, "upper_mark_eV": -3.5}, "Cm 5f": {"electrons_per_atom": 7.1, "centre_eV": -2.93, "lower_mark_eV": -4.3, "upper_mark_eV": -2.2}, "Zr 4d": {"electrons_per_atom": 1.7, "centre_eV": -5.41, "lower_mark_eV": -6.2, "upper_mark_eV": -3.8}, "O 2p": {"electrons_per_atom": 4.9, "centre_eV": -4.4, "lower_mark_eV": -5.9, "upper_mark_eV": -2.9}}, "shares_within_0.3_eV_of_the_valence_band_top_percent": {"Ce 4f": 98, "O 2p": 1, "Zr 4d": 1}, "shares_within_0.3_eV_of_the_conduction_band_bottom_percent": {"Zr 4d": 53, "O 2p": 18, "Cm 5f": 4, "Ce 4f": 1, "Cm 6d": 1, "the rest": 24}, "shares_of_the_highest_filled_state_percent": {"Ce 4f": 98, "O 2p": 2}, "shares_of_the_lowest_empty_state_percent": {"Zr 4d": 51, "O 2p": 16, "the rest": 32}}, "structure": {"cell": {"a": 7.593, "b": 7.564, "c": 10.711}, "sites": [["Ce", "4a", 0, 0, 0], ["Cm", "4c", 0.25, 0.25, 0.25], ["Zr", "4b", 0, 0, 0.5], ["Zr", "4d", 0.25, 0.25, 0.75], ["O", "4e", 0, 0.25, 0.1271], ["O", "4e", 0, 0.25, 0.4155], ["O", "4e", 0, 0.25, 0.8339], ["O", "16j", 0.2079, 0.0402, 0.6257]], "relaxed_in": "r²SCAN+U (U = 1 eV on Ce)", "starting_structure": "a guess, made by putting other elements into another crystal's structure, with its cell estimated from like compounds, by learned potentials and a fit to DFT's volumes"}, "ground_state": {"method": "r²SCAN+U", "program": "dft", "energy_above_hull_meV_per_atom": 0, "magnetic_order": "antiferromagnetic", "kind_of_order_is_decided_in_this_method": false}, "notes_on_the_results": {"notes": ["The remaining notes are on the crystal's structure and ground state.", "The magnetic order is undecided, since the lowest states are too close to rank with confidence.", "The electrons with a U may settle in several states, and this is the lowest that a search found in this cell."]}, "run_times": {"this_property": ["r²SCAN+U single point with density of states (22 atoms, 5×5×5 k-mesh, 11×11×11 k-mesh for the density of states, spin-polarised): 8.4 min on 16 vCPUs (Intel Xeon)."]}}